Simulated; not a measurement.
{"formula": "BaIrTeO6", "space_group": "P312", "property": "piezoelectric response", "method": {"name": "r²SCAN, from the Berry phases and stresses of strained cells, the Born charges and the vibrations at Γ, at 0 K, with those charges from Berry phases, and with the electronic permittivity in HSE06, in its magnetic order and averaged over that order's domains", "program": "dft", "known_error": "In our tests of r²SCAN on three crystals like wurtzite, d₃₃ was 2 to 20% from the measured one, and a soft crystal's coefficients, or those whose electrons' and atoms' parts largely cancel, can be much further off; none of those tests was on a magnet."}, "notes": ["Perturbation theory here doesn't take r²SCAN with spin, so the electronic permittivity, on which k² and g rest in part, is HSE06's. In our tests HSE06's electronic permittivity was 5% below the measured one in MnO, and 7 to 25% below PBEsol+U's in four oxides.", "The coefficients are the independent ones of one structural domain, in Voigt's notation, with x along a and y in the plane of a and b. e is for a held strain, and d for a free crystal. Both change sign in the inverted crystal.", "The values leave out spin–orbit coupling.", "The remaining notes are on the crystal's structure and ground state.", "The magnetic orders were compared without spin–orbit coupling, which is strong on Ir, and can change which is lowest.", "r²SCAN can choose the wrong magnetic order, or give one to a crystal that really has none."], "caution": "The crystal's structure or ground state is in some doubt; see the notes after the results.", "structure": {"cell": {"a": 5.282, "c": 5.788}, "sites": [["Ba", "1a", 0, 0, 0], ["Ir", "1d", "1/3", "2/3", 0.5], ["Te", "1f", "2/3", "1/3", 0.5], ["O", "6l", 0.3815, 0.0069, 0.6884]], "relaxed_in": "r²SCAN", "starting_structure": "a calculated one from the Alexandria database"}, "values": {"largest_longitudinal_e_C_per_m2": 0.14, "largest_longitudinal_d_pC_per_N": 2.2, "largest_shear_d_pC_per_N": 5.0, "size_of_hydrostatic_d_pC_per_N": 0.0, "largest_longitudinal_g_mV_m_per_N": 22.4, "largest_thickness_coupling_k2_percent": 0.1, "largest_shear_thickness_coupling_k2_percent": 0.6, "largest_clamped_film_e31f_C_per_m2": 0.24, "largest_harvesting_figure_GPa": 0.58, "e_C_per_m2": {"e14": -0.05, "e22": -0.14}, "d_pC_per_N": {"d14": -3.4, "d22": -2.2}, "elastic_constants_GPa": {"C11": 202, "C12": 114, "C13": 56.1, "C33": 113, "C44": 33.8, "C15": -15.1}}, "ground_state": {"method": "r²SCAN", "program": "dft", "energy_above_hull_meV_per_atom": 25, "magnetic_order": "ferromagnetic", "kind_of_order_is_decided_in_this_method": false}, "notes_on_the_results": {"notes": ["The longitudinal e is largest in size along the lattice's [1 −1 0], at −0.14 C/m². Of that, +0.10 comes from the electrons with the atoms held, and −0.24 from the atoms' shifts, to which the vibration at 464 cm⁻¹ (90% O, by kinetic energy) gives −0.26.", "A plate's most nearly longitudinal thickness vibration has a coupling k² of up to 0.1%, with the plate's normal along the lattice's [1 −1 0]. Along it, the static permittivity with the cell held is 11.1, and the stiffness against stretching is 202 GPa. A shear thickness vibration's k² is up to 0.6%, with the normal along (x, y, z) = (−0.90, 0.00, 0.43). Its motion is along (x, y, z) = (0.00, 1.00, 0.00), with an e of 0.13 C/m² in size and a stiffness at zero field of 30.2 GPa. The static permittivity along that normal is 10.4.", "In a film that its substrate holds in the plane, the transverse coefficient e₃₁,f, which is the charge on its faces for a stretch in the plane, is up to 0.24 C/m² in size, with the film's normal along the lattice's [1 −1 0]. With that normal, e₃₁,f is +0.24 C/m² for a stretch along (x, y, z) = (0.48, 0.83, −0.28), against +0.02 for one across that. Of the +0.24, −0.27 comes from the electrons with the atoms held, and +0.51 from the atoms' shifts, to which the vibration at 464 cm⁻¹ (90% O, by kinetic energy) gives +0.54. The harvesting figure e₃₁,f²/ε is up to 0.58 GPa, with the normal along the lattice's [1 −1 0], where the film's relative permittivity is 11.1.", "In size, the largest longitudinal d is 2.2 pC/N, along the lattice's [1 −1 0]. The largest voltage coefficient g of a plate with electrodes on its faces, which is d over the free crystal's permittivity, both along its normal, is 22.4 mV m/N, along the lattice's [1 −1 0]. The largest shear coefficient of any cut is 5.0 pC/N in size, with the field along (x, y, z) = (−0.95, 0.00, 0.32), and the shear in a plane that contains the field. The crystal isn't polar, so an equal pressure on all sides gives no polarisation.", "For comparison, the crystal was relaxed again and calculated wholly in PBEsol, with a U of 2.5 eV on Ir. Its volume there is 1.2% smaller. Its gap on the k-mesh is then 0.73 eV. That gives a largest longitudinal e of 0.26 C/m² and d of 3.9 pC/N. That relaxation, and any run in PBEsol with phonons or Berry phases, count in this record's times, but not in its values.", "The remaining notes are on the crystal's structure and ground state.", "The magnetic order is undecided, since an order that lay near or below parallel spins in rougher runs has no final run on this structure.", "A distortion to a lower symmetry strains the crystal by up to 0.9% and shifts atoms by up to 0.07 Å, which is averaged out in the structure that is given.", "Without a U, the gap in r²SCAN of a compound with moments on an open d shell can be several times too narrow."]}, "run_times": {"this_property": ["r²SCAN finite-difference Γ-point phonons with their ground state (18 atoms, 147 k-points, spin-polarised): 41 min on 16 vCPUs (Intel Xeon).", "r²SCAN single point with Berry-phase polarisation, 64 runs (18 atoms, spin-polarised): from 28 s (175 k-points) to 3.1 min (324 k-points) on 16 vCPUs, summing to 66 min.", "HSE06 single point (18 atoms, 36 k-points, spin-polarised): 2.6 min on 16 vCPUs (Intel Xeon).", "HSE06 DFPT permittivity and Born charges with their ground state (18 atoms, 36 k-points, further k-points of its own for the field's response, spin-polarised): 19 min on 32 vCPUs (Intel Xeon).", "PBEsol+U single point, 2 runs (36 atoms, 18 k-points, spin-polarised): 43 to 48 s each on 4 vCPUs (AMD EPYC).", "PBEsol+U single point, 2 runs (spin-polarised): 20 s (18 atoms, 147 k-points) and 62 s (36 atoms, 96 k-points) on 16 vCPUs (AMD EPYC).", "PBEsol+U search for the lowest filling of the orbitals (36 atoms, 9 k-points, spin-polarised, light settings): 3.5 min on 4 vCPUs (AMD EPYC).", "PBEsol+U relaxation, 2 runs (36 atoms, spin-polarised): 59 s (75 k-points, 2 steps) and 1.9 min (45 k-points, 11 steps) on 16 vCPUs (AMD EPYC).", "PBEsol+U single point with band energies, 3 runs (18 atoms, 147 k-points, spin-polarised): from 23 s (bands at 17 k-points) to 42 s (bands at 145 k-points) on 16 vCPUs (AMD EPYC), summing to 91 s.", "PBEsol+U DFPT Γ-point phonons, permittivity and Born charges with their ground state (18 atoms, 147 k-points, further k-points of its own for the field's response, spin-polarised): 6.6 min on 16 vCPUs (Intel Xeon).", "PBEsol+U single point with Berry-phase polarisation, 9 runs (18 atoms, 324 k-points, spin-polarised): 25 s to 2.2 min each on 16 vCPUs, summing to 7.3 min.", "Together these used 44 vCPU-hours."]}}